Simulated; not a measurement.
{"formula": "Na4Sc3RuO8", "space_group": "R-3m", "property": "orbital make-up of the electronic states", "method": {"name": "r²SCAN, with Löwdin's projections of the states", "program": "our DFT code", "known_error": "In our tests on 61 crystals, our DFT code and VASP agreed within 0.05 eV on a centre and 1 point on a share nine times in ten, but another choice of orbitals often changes a share by 10 to 60% of itself, and typically moves a centre by 0.1 eV, or by 0.3 for an early metal's d and 0.7 for a metal's p."}, "notes": ["Our DFT code projects the states on free atoms' orbitals, made orthogonal by Löwdin's method, and our own script averages over energy, so counts and shares are approximate.", "The remaining notes are on the crystal's structure and ground state.", "r²SCAN can choose the wrong magnetic order, or give one to a crystal that really has none."], "caution": "The crystal's structure or ground state is in some doubt; see the notes after the results.", "values": {"filled_shells": null, "shares_of_the_band_edges_percent": null}, "structure": {"cell": {"a": 6.239, "c": 16.195}, "sites": [["Na", "3a", 0, 0, 0], ["Na", "9e", 0.5, 0, 0], ["Sc", "9d", 0.5, 0, 0.5], ["Ru", "3b", 0, 0, 0.5], ["O", "6c", 0, 0, 0.2345], ["O", "18h", 0.1664, 0.8336, 0.5698]], "relaxed_in": "r²SCAN", "starting_structure": "a calculated one from the Alexandria database"}, "ground_state": {"method": "r²SCAN", "program": "our DFT code", "energy_above_hull_meV_per_atom": 27, "magnetic_order": "antiferromagnetic"}, "notes_on_the_results": {"notes": ["A run for this analysis departs from the ground state's: the bands overlap by at least 0.03 eV where they had a gap of 0.54, though this report still divides filled states from empty ones at the valence-band top. So one of the two isn't converged, or they are in different states. For that reason its figures, which follow, don't count as the crystal's values. Filled states per atom, of the shells that this analysis covers, with their centre, and in brackets their mean energies around the 10% and the 90% mark: Sc 3d, 1.2 electrons at −4.62 eV (−5.85 to −3.29); Ru 4d, 6.8 electrons at −2.43 eV (−5.77 to −0.08); O 2p, 5.1 electrons at −4.20 eV (−5.65 to −2.84). Energies are from the valence-band top, and states are counted down to −12 eV. A shell may have gaps between its marks, and a little weight in a distant band can pull either one far out. The d shell of Sc is wide enough to take in part of its neighbours' states, so its count can be too high.", "A run for this analysis departs from the ground state's: the bands overlap by at least 0.03 eV where they had a gap of 0.54, though this report still divides filled states from empty ones at the valence-band top. So one of the two isn't converged, or they are in different states. For that reason its figures, which follow, don't count as the crystal's values. States within 0.3 eV of the valence-band top: 73% Ru 4d, 22% O 2p and 3% Sc 3d. The highest filled state itself is 72% Ru 4d, 25% O 2p and 2% Sc 3d. States within 0.3 eV of the conduction-band bottom: 73% Ru 4d, 24% O 2p and 2% Sc 3d. The lowest empty state itself is 73% Ru 4d, 23% O 2p and 3% Sc 3d. The analysis covers only Sc 3d, Ru 4d and O 2p, so any other shell, such as the s of Na, Sc and Ru, counts among the other orbitals, however large its part.", "The remaining notes are on the crystal's structure and ground state.", "Without a U, the gap in r²SCAN of a compound with moments on an open d shell can be several times too narrow.", "The ground state leaves out spin–orbit coupling, which is strong on Ru, and can change or remove the moments, and with them the order and any gap."]}, "run_times": {"this_property": ["Our DFT code, r²SCAN single point with density of states, 2 runs (32 atoms, 567-point k-mesh for the density of states, spin-polarised): 2.5 min (100 k-points) and 4.2 min (245 k-points) on 16 vCPUs (Intel Xeon)."]}}